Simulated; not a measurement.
{"formula": "NiAuGa", "space_group": "Cmcm", "property": "orbital make-up of the electronic states", "method": {"name": "r²SCAN, with Löwdin's projections of the states", "program": "our DFT code", "known_error": "In our tests on 61 crystals, our DFT code and VASP agreed within 0.05 eV on a centre and 1 point on a share nine times in ten, but another choice of orbitals often changes a share by 10 to 60% of itself, and typically moves a centre by 0.1 eV, or by 0.3 for an early metal's d and 0.7 for a metal's p."}, "notes": ["Our DFT code projects the states on free atoms' orbitals, made orthogonal by Löwdin's method, and our own script averages over energy, so counts and shares are approximate.", "A shell's centre is the mean energy of the middle 80% of its filled states, over all its element's atoms, and its marks are the means around their 10% and 90% points. Its count includes its share of the bonds, so a formally empty shell has one too.", "Energies are from the Fermi level, and states are counted down to −12 eV, or −17 for Ga 4s and Ga 4p. A shell may have gaps between its marks, so its centre is a mean and needn't be a level. Weight in a distant band can pull a mark far out, and the centre too.", "Densities of states are of both spins, and are converged to about 5%, except beside narrow peaks and in dips. Those at the Fermi level are averaged over about 0.1 eV, so beside a steep edge they take in its tail.", "The rest of the states lies in shells that aren't named, such as most elements' outer s, or in no orbital, as between the atoms. Most metals' empty p shells aren't projected on, so their neighbours' counts and shares take in part of that weight.", "These states are calculated without spin–orbit coupling, which would split Au 5d."], "values": {"filled_shells": {"Ni 3d": {"electrons_per_atom": 8.9, "centre_eV": -1.94, "lower_mark_eV": -3.9, "upper_mark_eV": -0.9}, "Au 5d": {"electrons_per_atom": 9.7, "centre_eV": -4.54, "lower_mark_eV": -6.2, "upper_mark_eV": -2.5}, "Ga 4s": {"electrons_per_atom": 1.2, "centre_eV": -7.33, "lower_mark_eV": -10.2, "upper_mark_eV": -2.7}, "Ga 4p": {"electrons_per_atom": 2.4, "centre_eV": -4.3, "lower_mark_eV": -8.4, "upper_mark_eV": -0.9}}, "states_at_the_fermi_level_per_eV_per_atom": 0.4, "mean_states_per_eV_per_atom_in_ranges_from_the_fermi_level": {"−1.5 to 0 eV": 0.97, "−0.3 to 0 eV": 0.47, "0 to 0.3 eV": 0.39, "0 to 1.5 eV": 0.32}, "shares_at_the_fermi_level_percent": {"Ni 3d": 44, "Ga 4p": 24, "Au 5d": 8, "Ga 4s": 7, "the rest": 17}, "states_at_the_fermi_level_per_eV_per_atom_of_its_element": {"Ni 3d": 0.54, "Au 5d": 0.096, "Ga 4s": 0.084, "Ga 4p": 0.29}}, "structure": {"cell": {"a": 2.817, "b": 15.839, "c": 3.913}, "sites": [["Ni", "4c", 0, 0.0526, 0.25], ["Au", "4c", 0, 0.6976, 0.25], ["Ga", "4c", 0, 0.421, 0.25]], "relaxed_in": "r²SCAN", "starting_structure": "a calculated one from the Alexandria database"}, "ground_state": {"method": "r²SCAN", "program": "our DFT code", "energy_above_hull_meV_per_atom": 46, "magnetic_order": "none"}, "notes_on_the_results": {"notes": ["Within 1.5 eV of the Fermi level the density of states, per eV and atom and averaged over about 0.1 eV, is highest (2.21) at −1.15 eV. It stays above half of that from −2.03 to −0.98 eV, which reaches beyond those 1.5 eV. Within 1.5 eV of the Fermi level it is lowest (0.22) at the upper end of that range."]}, "run_times": {"this_property": ["Our DFT code, r²SCAN single point with density of states (6 atoms, 1,521 k-points, 9,792-point k-mesh for the density of states): 38 s on 16 vCPUs (AMD EPYC)."]}}